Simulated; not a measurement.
{"material": "amorphous Ti₅₀Bi₄₅Ge₅ oxide", "nominal_atomic_percent": {"Bi": 16.22, "Ge": 1.8, "O": 63.96, "Ti": 18.02}, "how_its_cells_were_made": "The learned potential PET-MAD-S 1.6 cooled 6 melts of about 99 atoms (starting temperature 3300 to 3800 K) at 74 to 84 K/ps, with its pressure corrected to DFT's, to 45% of their starting temperature, and then to 300 K in a few ps. VASP, in r²SCAN+rVV10 without spin, then relaxed each glass's atoms and volume at 0 K. Springs kept the hot anions from pairing. So fast a quench leaves more disorder than a real glass has, and the composition may really crystallise or unmix.", "cells": 6, "density": {"method": "The volume that VASP's r²SCAN+rVV10 gave after the learned potential's quench.", "known_error": "It was 4% from the measured density (root mean square) in 45 oxide glasses and dense films.", "g_per_cm3": 6.52}, "thermal_conductivity": {"method": "Calculated by the harmonic theory of Allen and Feldman, in r²SCAN+rVV10 without spin, by our plane-wave PAW DFT code. That relaxed each cell's atoms again at its volume, to 0.003 eV/Å, and found its force constants by perturbation theory, at 500 eV and Γ. They were interpolated to 4×4×4 wavevectors, with the long-ranged forces of the Born charges. A mode's diffusivity sums its couplings to the others by the heat flux, and we gave that sum's delta function a Gaussian's standard deviation of 1 to 1.1 meV, which is four spacings of the lower half of the modes. The modes have Bose–Einstein statistics, and the structure is frozen at every temperature. Anharmonicity, the long free paths of sound waves, any electrons' heat and a film's interfaces are left out.", "known_error": "It usually reads low, and it failed its check on films. For about 55 bulk oxide glasses at room temperature, it gave a median 0.8 of the measured value, and 0.65 to 1.1 for eight in ten. About a quarter of those were measured as diffusivities, which we multiplied by our own heat capacities. For 19 oxide and nitride films the median was 0.8 too, but that range was 0.5 to 1.6, and it predicted the changes between one laboratory's films no better than assuming none. In–Zn and In–Ga–Zn oxides read 0.45 to 0.75, and no oxide of Hf or Zr could be checked. Other temperatures are nearly unchecked, and the cold values can be much lower still, as Si₃N₄'s was at 100 K.", "numerical_tests": "In tests on three to fourteen oxide cells each, other k-points, a higher cutoff or HSE06 moved the value at 300 K by under 2%. Twice the atoms moved Al₂O₃'s by 2%, and SiO₂'s by −1 ± 8%. VASP's force constants, with our own sum, agreed within 3% in two cells.", "cautions": ["Some of these results are doubtful; see the notes after them."], "at_300_k_w_per_m_k": 0.735, "its_standard_error_over_the_cells": 0.02, "by_cell_at_300_k_w_per_m_k": {"1": 0.759, "2": 0.808, "3": 0.718, "4": 0.718, "5": 0.687, "6": 0.719}, "thermal_diffusivity_at_300_k_mm2_per_s": 0.315, "by_temperature_w_per_m_k": {"100 K": 0.345, "150 K": 0.49, "200 K": 0.6, "250 K": 0.678, "300 K": 0.735, "400 K": 0.806, "500 K": 0.845, "600 K": 0.869}, "notes_on_the_results": {"cautions": ["In cells 2, 4, 5 and 6, some interpolated modes away from Γ are imaginary, and are left out."]}}, "minimum_thermal_conductivity": {"method": "Cahill and Pohl's formula, for comparison, with the speeds of sound from Voigt's averages of VASP's r²SCAN+rVV10 elastic constants. For those a learned potential proposed how the ions follow a strain.", "known_error": "For about 75 oxides and nitrides, the value at 300 K was a median 1.0 times the measured one, and 0.7 to 1.6 for eight in ten. Such cells' Young's moduli average about a fifth under the measured ones, so the speeds are probably a tenth low.", "longitudinal_and_transverse_speeds_km_per_s": [4.01, 2.14], "at_300_k_w_per_m_k": 0.75, "at_high_temperature_w_per_m_k": 0.8}, "thermodynamics": {"method": "Our harmonic sums over the same r²SCAN+rVV10 modes of our DFT code, at constant volume.", "known_error": "They weren't checked against measurements. They leave out anharmonicity, expansion, the glass transition and the configurational entropy.", "heat_capacity_j_per_g_k": {"100 K": 0.162, "150 K": 0.233, "200 K": 0.288, "250 K": 0.329, "300 K": 0.358, "400 K": 0.395, "500 K": 0.416, "600 K": 0.429}, "vibrational_entropy_at_300_k_j_per_k_and_mole_of_atoms": 22.4, "zero_point_energy_mev_per_atom": 64.0}, "vibrations": {"method": "Our sums over the same harmonic r²SCAN+rVV10 modes and Allen–Feldman diffusivities of our DFT code, with the cells pooled. A participation ratio is 1 where all atoms share a mode's energy equally.", "known_error": "They weren't checked against measurements. In four cells of various glasses, VASP's wavenumbers agreed within about 5 cm⁻¹ (root mean square). So small a cell describes the lowest band poorly, and overstates a localised mode's participation ratio.", "columns": ["per cent of the modes", "their mean diffusivity in mm²/s", "per cent of the conductivity at 300 K", "their mean participation ratio at Γ", "per cent of the infrared intensity at Γ, by the Born charges of every cell"], "by_wavenumber_per_cm": {"0 to 50": [4.1, 0.468, 7.9, 0.14, 0.4], "50 to 100": [10.5, 0.289, 12.3, 0.17, 1.9], "100 to 150": [8.2, 0.301, 9.8, 0.34, 4.0], "150 to 200": [8.3, 0.333, 10.7, 0.42, 4.8], "200 to 250": [8.4, 0.332, 10.3, 0.4, 6.1], "250 to 300": [8.2, 0.322, 9.4, 0.41, 8.3], "300 to 350": [7.7, 0.326, 8.5, 0.4, 9.5], "350 to 400": [7.4, 0.304, 7.1, 0.37, 9.3], "400 to 450": [7.1, 0.283, 5.9, 0.34, 10.1], "450 to 500": [6.0, 0.264, 4.3, 0.31, 8.5], "500 to 550": [4.9, 0.296, 3.6, 0.29, 8.8], "550 to 600": [4.3, 0.314, 3.1, 0.26, 7.1], "600 to 650": [3.7, 0.333, 2.5, 0.28, 7.1], "650 to 700": [3.0, 0.339, 1.8, 0.25, 5.6], "700 to 750": [2.9, 0.287, 1.4, 0.21, 3.1], "750 to 800": [2.5, 0.241, 0.9, 0.16, 2.8], "800 to 850": [1.9, 0.18, 0.4, 0.1, 1.8], "850 to 900": [0.8, 0.097, 0.1, 0.06, 0.7], "900 to 950": [0.1, 0.02, 0.0, 0.02, 0.1]}}, "dielectric_response": {"method": "Perturbation theory in r²SCAN+rVV10 by our DFT code, on a shifted 2×2×2 mesh, with the ions' part from the harmonic modes at Γ. One soft mode can dominate that part in a cell, so these are medians over every cell.", "known_error": "These weren't themselves checked against measurements. In 356 oxide cells both constants were a median 2% above those of a method in VASP, whose static constant erred by about 25% against measured oxides. That one was 1.6 to 1.8 times too high for five of nine films with much La or Zr, and only 0.4 to 0.6 of the four highest measured constants, those of Nb₂O₅, SrTa₂O₆, LaLuO₃ and a bismuth borate.", "electronic_dielectric_constant": 5.35, "static_dielectric_constant": 33.8, "mean_born_charges_e": {"Bi": 4.34, "Ge": 3.84, "O": -2.65, "Ti": 5.07}}, "run_times": ["r²SCAN+rVV10 relaxation, perturbation theory with a field and Allen–Feldman sums in our DFT code, 6 runs (97 to 100 atoms): 605 to 740 s each on 16 vCPUs (AMD EPYC)."]}